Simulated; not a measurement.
{"material": "amorphous SiO₂/largely crystalline HfO₂ with an oxide layer of 75% Sr and 25% Ta", "family": "dipole layers between amorphous silica and largely crystalline hafnia", "design": {"dopant": "Sr", "codopant": "Ta", "share": 25}, "added_cations_1e14_per_cm2": {"Sr": 5.44, "Ta": 1.81}, "method": "Learned potentials made this structure. NEP89 quenched the two films, and PET-MAD relaxed them, and then, with every mass set to 25 u, melted the middle of the stack at 5000 K, held it at 3200 K for 4.5 ps, cooled it to 1400 K in 9 ps and then to 100 K, and relaxed it. r²SCAN at 500 eV (PAW, Γ point, dipole correction) then relaxed it for up to 12 steps, towards 0.12 eV/Å. Atoms tagged 0 stayed where the potentials put them, and those tagged 2 moved as one body. The undoped stacks' and crystalline oxides' values were calculated beforehand in the DFT code, with the same PAW files. A threshold shift is the vacuum step of a blank, which is the same stack with a layer of HfO₂, less this stack's.", "check_against_measurements": "This method missed its check: for six elements, differences between mean shifts were 0.32 V off, where 0.25 was allowed and predicting no change gives 0.44. That supports a large change's direction, and not its size. The other quantities are unchecked. Measured with Sr alone, in other stacks: the most negative of five caps of unknown dose (Kirsch et al., Applied Physics Letters, 2008), whose shifts were 0.25 to 0.6 V in size (Sivasubramani et al., VLSI Symposium 2007).", "limits": "There is no silicon channel, gate metal or fixed charge, and the layer was put at the interface by hand. The potentials have no explicit long-range electrostatics. PET-MAD's energies favour large dipoles more than r²SCAN's do, so it probably exaggerates differences between layers. The slab's free faces can set its gap. The melt's height is fixed by an assumed volume for each oxide, which the added thickness mostly repeats.", "note": "This is one small glass. Its step scatters from glass to glass by 0.6 to 1.2 V, depending on the layer, so only the mean of many is a prediction. A state's shares are as the DFT code divides it among the atoms, and another division would give other shares.", "zero_of_the_shifts": "The blank only adds HfO₂ to HfO₂, which should shift nothing, yet its vacuum step lies 0.26 ± 0.05 V from that of the stack with no layer, for an unknown cause. So the zero of these shifts is unsure by about that much, and those from the blank were mostly more negative than the measured ones.", "threshold_shift_of_all_cells_V": {"mean": -0.908, "standard_error": 0.078, "cells": 128, "mean_from_the_stack_with_no_layer": -0.643}, "r2SCAN": {"vacuum_step_hafnia_less_silica_eV": -1.235, "slab_gap_eV": 3.902, "highest_filled_state_shares": {"O": 0.93, "Si": 0.0, "Hf": 0.06, "Sr": 0.01, "Ta": 0.0}, "lowest_empty_state_shares": {"O": 0.39, "Si": 0.0, "Hf": 0.61, "Sr": 0.0, "Ta": 0.0}, "threshold_shift_V": -0.055, "largest_force_left_eV_per_angstrom": 0.117, "dopants": {"Sr": {"effective_coordination_number": 4.66, "oxygen_bond_angstrom": 2.519, "share_of_its_oxygens_on_Si": 0.56, "share_of_its_oxygens_on_Hf": 0.36}, "Ta": {"effective_coordination_number": 4.39, "oxygen_bond_angstrom": 1.917, "share_of_its_oxygens_on_Si": 0.11, "share_of_its_oxygens_on_Hf": 0.67}}, "Si_O_Si_bridges": 44, "oxygens_on_one_Si": 8, "O_O_bonds": 0}, "structure_from_the_learned_potentials": {"cell_angstrom": [10.5, 10.5, 29.0], "elements": "O O O Si O Si Si Si Si O O O Si O O Si O O Si O Si O O Si O Si O Si O Si O O O O O Si O O Si O Si O O O O O O Si O O O O O O O Si O Si Si Si Si O Si O O O O O Si O O O O Hf O Hf Hf O O O O O O O O O Hf Hf O O O Hf O Hf O O O O Hf O Hf O O O Hf O Hf Hf O O O O Hf Hf Hf O Hf Hf O Hf O O O Hf Hf Hf O O O Hf O Hf O O O O O O O O Hf O O O Sr O O Sr Sr O O O O O Ta O Ta Sr O Sr O O Sr", "tags": "1010011110010111110000110000100011111101010100100001000111101011010101002212212212222111212111222221221121112122122111121111221212211121211112221111111111111111111", "positions_angstrom": [[2.403, 5.031, 10.396], [8.64, 5.703, 7.468], [2.203, 9.778, 9.083], [5.654, 4.928, 6.658], [6.681, 10.021, 8.767], [6.049, 0.994, 9.063], [7.555, 4.617, 11.332], [2.382, 6.314, 11.486], [1.388, 4.678, 9.145], [6.353, 4.644, 8.104], [8.553, 8.902, 7.35], [0.966, 2.766, 12.145], [1.719, 0.686, 8.449], [7.759, 0.981, 12.773], [5.94, 4.643, 11.627], [8.113, 1.754, 11.356], [4.671, 0.935, 9.943], [8.153, 3.282, 11.99], [2.967, 1.622, 5.88], [2.766, 3.223, 5.569], [8.082, 9.222, 8.847], [2.188, 3.916, 7.938], [7.309, 7.914, 9.609], [0.433, 2.418, 10.699], [8.873, 7.211, 5.321], [7.969, 4.474, 8.315], [9.904, 9.843, 5.309], [2.728, 4.519, 6.522], [8.183, 5.946, 11.972], [0.227, 0.651, 5.85], [0.451, 7.987, 6.69], [4.494, 1.259, 5.386], [6.691, 2.957, 14.298], [9.253, 9.61, 9.802], [8.158, 4.611, 9.861], [3.047, 8.419, 9.199], [1.503, 1.612, 9.753], [5.449, 7.104, 11.108], [8.563, 2.838, 5.927], [3.384, 10.496, 12.223], [8.208, 5.837, 5.897], [7.108, 1.745, 10.073], [2.876, 1.287, 7.474], [5.37, 1.572, 12.341], [8.455, 3.114, 7.54], [5.592, 3.574, 5.793], [1.071, 6.515, 12.314], [9.53, 8.482, 6.136], [0.432, 0.506, 7.465], [6.58, 5.996, 5.85], [1.726, 0.815, 5.187], [2.619, 7.636, 10.554], [4.114, 5.325, 6.784], [0.811, 6.047, 8.476], [7.326, 1.817, 5.511], [5.312, 6.038, 12.25], [5.858, 9.604, 11.339], [4.73, 0.289, 11.476], [5.875, 8.38, 10.236], [1.43, 6.865, 7.224], [6.392, 1.506, 13.622], [1.761, 5.754, 6.073], [7.95, 6.467, 13.54], [0.208, 3.769, 9.752], [8.563, 4.352, 5.241], [3.705, 5.833, 12.453], [5.712, 1.647, 7.625], [4.64, 8.604, 9.21], [5.797, 2.002, 6.054], [9.59, 1.52, 10.812], [2.737, 7.598, 7.855], [9.898, 2.016, 5.546], [8.226, 3.023, 21.999], [9.7, 10.022, 23.384], [4.756, 2.278, 17.455], [9.701, 3.022, 23.384], [1.862, 8.272, 22.28], [6.908, 10.101, 18.192], [0.495, 4.77, 23.751], [2.975, 6.522, 21.996], [9.598, 4.766, 19.957], [5.696, 6.524, 21.802], [8.554, 1.273, 23.812], [3.303, 4.772, 23.81], [8.224, 6.525, 22.0], [4.417, 4.6, 19.61], [5.558, 2.918, 19.672], [2.727, 8.362, 17.907], [0.495, 8.273, 23.754], [3.418, 2.85, 14.373], [5.695, 10.022, 21.803], [2.906, 1.13, 18.384], [6.902, 4.722, 20.145], [0.168, 6.576, 19.654], [0.449, 3.021, 21.796], [5.744, 1.272, 23.759], [2.978, 3.022, 21.995], [8.555, 8.274, 23.812], [4.449, 3.021, 23.386], [1.665, 1.288, 20.061], [7.113, 1.273, 22.288], [3.302, 1.273, 23.809], [3.451, 4.792, 16.574], [2.015, 3.177, 18.221], [7.114, 4.773, 22.286], [9.697, 1.281, 19.856], [5.612, 6.375, 19.742], [5.621, 10.16, 19.7], [0.446, 10.021, 21.797], [6.874, 6.451, 18.269], [0.447, 6.523, 21.797], [8.556, 4.775, 23.811], [8.066, 8.327, 18.158], [7.111, 8.274, 22.289], [1.864, 4.77, 22.28], [9.39, 6.365, 17.977], [2.844, 5.113, 18.454], [0.228, 9.942, 19.65], [6.485, 8.279, 20.09], [4.446, 10.022, 23.387], [1.586, 8.258, 20.117], [9.497, 8.23, 19.825], [1.609, 4.871, 20.124], [8.222, 4.725, 18.443], [1.863, 1.273, 22.28], [9.7, 6.523, 23.383], [6.931, 1.242, 20.162], [5.744, 4.772, 23.756], [1.562, 10.037, 18.124], [4.447, 6.521, 23.386], [5.699, 3.021, 21.802], [8.336, 1.198, 18.349], [2.378, 1.374, 16.406], [9.414, 9.972, 18.017], [3.302, 8.272, 23.808], [4.099, 6.908, 18.528], [0.495, 1.273, 23.751], [4.348, 1.365, 19.904], [6.731, 4.424, 16.482], [8.745, 7.833, 13.574], [0.34, 3.054, 19.616], [2.974, 10.022, 21.996], [8.223, 10.023, 22.0], [5.743, 8.272, 23.761], [10.068, 6.913, 15.616], [0.867, 3.904, 15.415], [7.03, 2.892, 18.33], [3.451, 10.487, 14.697], [3.314, 3.091, 12.046], [4.074, 9.81, 18.481], [1.5, 6.619, 18.014], [6.207, 6.445, 13.58], [8.556, 5.391, 14.548], [5.745, 0.774, 14.9], [2.486, 3.241, 15.893], [9.532, 3.1, 18.054], [6.328, 2.628, 16.277], [5.643, 6.596, 16.1], [7.959, 1.698, 16.351], [9.376, 3.136, 14.319], [3.154, 8.404, 16.063], [7.888, 7.937, 16.327], [9.806, 7.951, 11.407]]}, "structure_after_r2SCAN": {"cell_angstrom": [10.5, 10.5, 29.0], "elements": "O O O Si O Si Si Si Si O O O Si O O Si O O Si O Si O O Si O Si O Si O Si O O O O O Si O O Si O Si O O O O O O Si O O O O O O O Si O Si Si Si Si O Si O O O O O Si O O O O Hf O Hf Hf O O O O O O O O O Hf Hf O O O Hf O Hf O O O O Hf O Hf O O O Hf O Hf Hf O O O O Hf Hf Hf O Hf Hf O Hf O O O Hf Hf Hf O O O Hf O Hf O O O O O O O O Hf O O O Sr O O Sr Sr O O O O O Ta O Ta Sr O Sr O O Sr", "tags": "1010011110010111110000110000100011111101010100100001000111101011010101002212212212222111212111222221221121112122122111121111221212211121211112221111111111111111111", "positions_angstrom": [[2.426, 5.02, 10.389], [8.64, 5.703, 7.468], [2.204, 9.776, 9.082], [5.654, 4.928, 6.658], [6.681, 10.021, 8.767], [6.052, 0.988, 9.053], [7.582, 4.553, 11.328], [2.413, 6.29, 11.489], [1.404, 4.684, 9.144], [6.353, 4.644, 8.104], [8.553, 8.902, 7.35], [0.963, 2.744, 12.132], [1.719, 0.686, 8.449], [7.833, 0.879, 12.664], [5.969, 4.566, 11.633], [8.159, 1.713, 11.286], [4.69, 0.892, 9.948], [8.206, 3.223, 11.965], [2.967, 1.622, 5.88], [2.766, 3.223, 5.569], [8.082, 9.222, 8.847], [2.188, 3.916, 7.938], [7.317, 7.892, 9.56], [0.451, 2.426, 10.67], [8.873, 7.211, 5.321], [7.969, 4.474, 8.315], [9.904, 9.843, 5.309], [2.728, 4.519, 6.522], [8.208, 5.9, 11.929], [0.227, 0.651, 5.85], [0.451, 7.987, 6.69], [4.494, 1.259, 5.386], [6.832, 2.82, 14.247], [9.238, 9.605, 9.819], [8.17, 4.563, 9.855], [3.046, 8.412, 9.203], [1.543, 1.631, 9.744], [5.481, 7.005, 11.038], [8.563, 2.838, 5.927], [3.416, 10.383, 12.184], [8.208, 5.837, 5.897], [7.115, 1.759, 10.038], [2.876, 1.287, 7.474], [5.419, 1.46, 12.337], [8.455, 3.114, 7.54], [5.592, 3.574, 5.793], [1.109, 6.481, 12.333], [9.53, 8.482, 6.136], [0.432, 0.506, 7.465], [6.58, 5.996, 5.85], [1.726, 0.815, 5.187], [2.624, 7.618, 10.555], [4.114, 5.325, 6.784], [0.811, 6.047, 8.476], [7.326, 1.817, 5.511], [5.347, 5.979, 12.219], [5.887, 9.518, 11.325], [4.765, 0.203, 11.458], [5.884, 8.313, 10.208], [1.43, 6.865, 7.224], [6.503, 1.382, 13.563], [1.761, 5.754, 6.073], [7.997, 6.444, 13.482], [0.219, 3.785, 9.749], [8.563, 4.352, 5.241], [3.74, 5.808, 12.441], [5.712, 1.647, 7.625], [4.641, 8.581, 9.206], [5.797, 2.002, 6.054], [9.621, 1.517, 10.704], [2.737, 7.598, 7.855], [9.898, 2.016, 5.546], [8.43, 2.811, 21.92], [9.903, 9.81, 23.304], [4.94, 2.096, 17.376], [9.905, 2.81, 23.304], [2.066, 8.06, 22.201], [7.086, 9.934, 18.12], [0.699, 4.558, 23.672], [3.179, 6.31, 21.917], [9.797, 4.572, 19.855], [5.9, 6.312, 21.723], [8.758, 1.061, 23.733], [3.507, 4.56, 23.731], [8.428, 6.313, 21.921], [4.621, 4.381, 19.514], [5.763, 2.71, 19.599], [2.921, 8.134, 17.842], [0.698, 8.06, 23.675], [3.658, 2.651, 14.328], [5.899, 9.81, 21.723], [3.108, 0.889, 18.328], [7.108, 4.509, 20.068], [0.358, 6.374, 19.571], [0.653, 2.809, 21.716], [5.947, 1.059, 23.68], [3.181, 2.81, 21.916], [8.759, 8.062, 23.733], [4.653, 2.809, 23.307], [1.866, 1.06, 19.988], [7.316, 1.061, 22.208], [3.506, 1.061, 23.73], [3.648, 4.576, 16.512], [2.21, 2.945, 18.139], [7.318, 4.561, 22.207], [9.904, 1.079, 19.756], [5.804, 6.145, 19.672], [5.82, 9.964, 19.632], [0.65, 9.809, 21.718], [7.042, 6.223, 18.193], [0.651, 6.31, 21.718], [8.76, 4.562, 23.732], [8.209, 8.122, 18.133], [7.314, 8.061, 22.21], [2.068, 4.558, 22.201], [9.556, 6.216, 17.895], [3.032, 4.902, 18.382], [0.422, 9.729, 19.57], [6.698, 8.068, 19.987], [4.65, 9.809, 23.308], [1.793, 8.046, 20.036], [9.691, 8.027, 19.782], [1.81, 4.66, 20.043], [8.413, 4.533, 18.347], [2.067, 1.06, 22.2], [9.904, 6.31, 23.304], [7.138, 1.043, 20.092], [5.948, 4.559, 23.677], [1.746, 9.804, 18.032], [4.651, 6.308, 23.307], [5.902, 2.809, 21.722], [8.542, 0.991, 18.256], [2.64, 1.098, 16.335], [9.597, 9.744, 17.946], [3.506, 8.06, 23.729], [4.267, 6.689, 18.501], [0.698, 1.061, 23.672], [4.555, 1.16, 19.826], [6.953, 4.237, 16.42], [8.761, 7.829, 13.487], [0.539, 2.847, 19.527], [3.178, 9.81, 21.917], [8.427, 9.811, 21.92], [5.946, 8.06, 23.682], [10.093, 6.986, 15.518], [1.087, 3.558, 15.335], [7.227, 2.682, 18.251], [3.691, 10.21, 14.647], [3.34, 2.988, 12.041], [4.255, 9.578, 18.456], [1.69, 6.407, 17.937], [6.259, 6.409, 13.534], [8.657, 5.382, 14.473], [5.933, 0.611, 14.848], [2.715, 2.981, 15.856], [9.734, 2.906, 17.971], [6.526, 2.441, 16.221], [5.735, 6.412, 16.061], [8.16, 1.506, 16.268], [9.524, 3.11, 14.226], [3.467, 8.141, 16.022], [7.946, 7.803, 16.295], [9.849, 7.885, 11.331]]}, "run_times": ["melt and quench of 2 cells with the learned potential PET-MAD, 64 runs (163 atoms): 2,571 to 5,003 s each on 4 vCPUs (AMD EPYC, Intel Xeon).", "r²SCAN relaxation, 128 runs (163 atoms): 130 to 856 s each on 16 vCPUs (AMD EPYC, Intel Xeon).", "HSE06 single point, 4 runs (163 atoms): 419 to 709 s each on 16 vCPUs (AMD EPYC, Intel Xeon)."]}